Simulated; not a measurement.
{"formula": "Ba2Cu2TeSeF2", "space_group": "P4mm", "property": "electric field gradients and quadrupole couplings", "method": {"name": "r²SCAN", "program": "dft", "known_error": "In our tests on 74 crystals, 83 quadrupole couplings of various elements lay typically 10% from the measured ones, and within 25% four times in five, though small ones can be far off."}, "notes": ["The gradients are for atoms at rest. Vzz is the tensor's principal value of largest size. A coupling is the size of eQVzz/h, for the isotope's tabulated quadrupole moment Q (Stone, IAEA, INDC(NDS)-0833, 2021). A site's number counts its element's sites in the structure's order.", "Spin–orbit coupling is left out, which can move the gradients at and beside Te. In our tests it moved some heavy elements' by next to nothing, and Bi's in Bi₂Se₃ by over half.", "The remaining notes are on the crystal's structure and ground state.", "r²SCAN puts Cu's and Ag's filled d levels too high, so such a compound's gap is typically 0.6 to 1.1 eV too narrow, and can close.", "With spin–orbit coupling a gap in r²SCAN is usually too narrow, so it needn't be nearer the real one than the gap without."], "structure": {"cell": {"a": 4.319, "c": 9.325}, "sites": [["Ba", "1a", 0, 0, 0], ["Ba", "1b", 0.5, 0.5, 0.3269], ["Cu", "2c", 0.5, 0, 0.6851], ["Te", "1a", 0, 0, 0.5212], ["Se", "1b", 0.5, 0.5, 0.8331], ["F", "2c", 0.5, 0, 0.1657]], "relaxed_in": "r²SCAN", "starting_structure": "a calculated one from the Open Quantum Materials Database"}, "values": {"sites": {"Ba1": {"Vzz_1e21_V_per_m2": 1.16, "asymmetry": 0.0, "isotope": "137Ba", "quadrupole_coupling_size_MHz": 6.64, "highest_NQR_line_MHz": 3.32}, "Ba2": {"Vzz_1e21_V_per_m2": 0.99, "asymmetry": 0.0, "isotope": "137Ba", "quadrupole_coupling_size_MHz": 5.65, "highest_NQR_line_MHz": 2.82}, "Cu": {"Vzz_1e21_V_per_m2": -0.63, "asymmetry": 0.79, "Vzz_axis": "at right angles to c", "isotope": "63Cu", "quadrupole_coupling_size_MHz": 3.36, "highest_NQR_line_MHz": 1.85}, "Te": {"Vzz_1e21_V_per_m2": 2.56, "asymmetry": 0.0}, "Se": {"Vzz_1e21_V_per_m2": -4.88, "asymmetry": 0.0}, "F": {"Vzz_1e21_V_per_m2": 0.58, "asymmetry": 0.35}}}, "ground_state": {"method": "r²SCAN", "program": "dft", "energy_above_hull_meV_per_atom": 7, "magnetic_order": "none"}, "notes_on_the_results": {"notes": ["By Löwdin's projections, Cu's d orbitals hold 9.86 electrons, and dxy + dx²−y² − (dxz + dyz)/2 − dz² is −0.01, with z along the axis of Vzz. These counts move charge from anions to cations, so they compare only between sites with like neighbours, and to about 0.03 electron. A positive imbalance makes Vzz more positive, but uneven p orbitals, which aren't counted, often outweigh it."]}, "run_times": {"this_property": ["r²SCAN single point with electric field gradients (8 atoms, 216 k-points): 9 s on 4 vCPUs (AMD EPYC).", "r²SCAN single point (8 atoms, 216 k-points): 16 s on 4 vCPUs (AMD EPYC).", "Together these used 1.7 vCPU-minutes."]}}